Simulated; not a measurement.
{"formula": "Pu2SnCl8", "space_group": "C2/m", "property": "relaxed structure and formation energy", "method": {"name": "r²SCAN+rVV10", "program": "dft", "known_error": "On compounds of Pa to Cm in our tests, with or without rVV10, it missed over 50 measured formation enthalpies by 0.07 to 0.08 eV per atom and 147 volumes by 2.2% on average."}, "notes": ["A learned potential took the relaxation's first steps, and DFT finished it. No distortion of lower symmetry was looked for, except any that an order of spins or orbitals brings, so the crystal may be unstable against one.", "The values with spin–orbit coupling rest on a further run, with no atom moved and the spins started along c. All the others leave it out. With Pa to Cm we haven't tested the coupling's effect on the formation energy against measurement, and it can differ much between functionals and between programs.", "The hull is built from a list of measured and predicted phases of these elements, in the same method. Most of those were relaxed by a learned potential and then loosely by DFT, which in a few left the potential's cell as it was.", "In our tests the cohesive energies of Th to Cm missed by up to 1 eV per atom.", "The density takes Pu's mass number as 244.", "A label such as Cl1 counts that element's sites, in the structure's order.", "Our list of phases has no other structure of this formula, so none was compared.", "A partly filled 5f shell has several states in r²SCAN, and a calculation can end in one that is up to 0.1 eV per atom above the lowest, with another gap and another ranking of the magnetic orders.", "The moments on plutonium are the spins alone, without the orbital moment, which opposes the spin and is usually as large or larger. The real moments on plutonium, and their order, may be quite different, or they may vanish. With five 5f electrons plutonium's real moment is about 1 μB at most, and with six it is zero, so a larger spin here doesn't mean a larger real moment.", "Plutonium has no stable isotope, so this crystal is radioactive.", "Its gap is called direct or indirect in the zone of the magnetic cell, which is twice as large as the crystal's primitive cell and folds its bands. r²SCAN puts the filled 5f levels of plutonium too high and the empty ones too low, so the real gap may be much wider than r²SCAN's, as it was by 1.5 to 2 eV in our tests of three dioxides.", "r²SCAN+rVV10 can choose the wrong magnetic order, or give one to a crystal that really has none."], "values": {"formation_energy_eV_per_atom": -2.099, "energy_above_hull_meV_per_atom": 62, "cohesive_energy_eV_per_atom": 4.04, "band_gap_eV": 0.84, "gap_is_direct": true, "least_direct_gap_eV": 0.84, "density_g_per_cm3": 5.08, "volume_Å3_per_atom": 26.44, "magnetic_order": "antiferromagnetic", "kind_of_order_is_decided_in_this_method": true, "net_moment_μB_per_formula_unit": 0.0, "formation_energy_with_spin_orbit_eV_per_atom": -2.079, "band_gap_with_spin_orbit_eV": 0.75, "dimensions_of_bonding": 2, "is_polar": false, "nearest_neighbours_Å": {"Pu–Cl": 2.74, "Sn–Cl": 2.8}, "neighbours": {"Pu": "8 Cl at 2.74 to 2.96 Å", "Sn": "6 Cl (4 at 2.80 and 2 at 2.90 Å) [SnCl₆ octahedron, angles 75 to 105°]", "Cl1": "2 Pu at 2.74 Å (95° apart)", "Cl2": "2 Pu at 2.89 Å and 1 Sn at 2.90 Å", "Cl3": "3 Pu (2 at 2.90 and 1 at 2.96 Å)", "Cl4": "2 Sn at 2.80 Å and 1 Pu at 2.87 Å"}, "lowest_mixture_of_other_formulas": [{"formula": "PuCl3", "space_group": "P6_3/m", "share_of_atoms": 0.727, "formation_energy_eV_per_atom": -2.514, "structure_is_from": "the Materials Project"}, {"formula": "SnCl2", "space_group": "Pnma", "share_of_atoms": 0.273, "formation_energy_eV_per_atom": -1.218, "structure_is_from": "the Materials Project"}], "energy_above_that_mixture_meV_per_atom": 62}, "structure": {"cell": {"a": 20.141, "b": 4.042, "c": 7.148, "beta": 88.33}, "sites": [["Pu", "4i", 0.3391, 0, 0.6652], ["Sn", "2a", 0, 0, 0], ["Cl", "4i", 0.1101, 0, 0.5557], ["Cl", "4i", 0.1421, 0, 0.0523], ["Cl", "4i", 0.2643, 0, 0.3157], ["Cl", "4i", 0.4786, 0, 0.737]], "relaxed_in": "r²SCAN+rVV10", "before_relaxation": {"source": "a calculated one from the Alexandria database", "space_group": "C2/m", "cell": {"a": 21.446, "b": 4.008, "c": 7.878, "beta": 96.54}, "sites": [["Pu", "4i", 0.3406, 0, 0.6548], ["Sn", "2a", 0, 0, 0], ["Cl", "4i", 0.1166, 0, 0.5351], ["Cl", "4i", 0.1344, 0, 0.0771], ["Cl", "4i", 0.2566, 0, 0.3339], ["Cl", "4i", 0.4782, 0, 0.7461]]}}, "notes_on_the_results": {"notes": ["Through its 8 Cl, Pu shares faces with 2 Pu, and edges with 2 Pu and 2 Sn. Through its 6 Cl, Sn shares edges with 4 Pu and 2 Sn.", "The strongest bonds, judged by their lengths, form layers, and the shortest contact between those is Cl–Cl at 3.47 Å.", "The formation energy is relative to distorted δ-Pu (not its usual form, antiferromagnetic in r²SCAN+rVV10, unlike the real metal), grey Sn and Cl₂ molecules."]}, "run_times": {"relaxation_and_ground_state": ["The learned potential PET-OMat, first guess at the structure, which DFT may not use (11 atoms): 9 s on 4 vCPUs (AMD EPYC).", "r²SCAN+rVV10 single point, 5 runs (11 atoms, spin-polarised): from 72 s to 2.0 min (both of those: 36 k-points, light settings) on 4 vCPUs (Intel Xeon), summing to 8.1 min.", "r²SCAN+rVV10 single point, 18 runs (spin-polarised): from 21 s (11 atoms, 60 k-points, light settings) to 88 s (22 atoms, 24 k-points, light settings) on 16 vCPUs (Intel Xeon), summing to 14 min.", "r²SCAN+rVV10 relaxation, 4 runs (spin-polarised): from 90 s (11 atoms, 60 k-points, 2 steps) to 6.6 min (22 atoms, 72 k-points, 2 steps) on 16 vCPUs (Intel Xeon), summing to 17 min.", "r²SCAN+rVV10 relaxation (22 atoms, 48 k-points, spin-polarised, 9 steps): 26 min on 32 vCPUs (Intel Xeon).", "r²SCAN+rVV10 relaxation, with its SCF unconverged (22 atoms, 48 k-points, spin-polarised): 4.3 min on 16 vCPUs (Intel Xeon).", "r²SCAN+rVV10 single point with band energies, 3 runs (22 atoms, spin-polarised): from 92 s (3×3×3 k-mesh, bands at 15 k-points) to 7.0 min (72 k-points, bands at 181 k-points) on 16 vCPUs (Intel Xeon), summing to 12 min.", "r²SCAN+rVV10+SOC single point with band energies (22 atoms, 3×3×3 k-mesh, bands at 15 k-points): 15 min on 16 vCPUs (Intel Xeon).", "Together these used 31 vCPU-hours."]}}